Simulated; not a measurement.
{"material": "amorphous SiO₂/largely crystalline HfO₂ with an oxide layer of 75% Sr and 25% Mg", "family": "dipole layers between amorphous silica and largely crystalline hafnia", "design": {"dopant": "Mg", "codopant": "Sr", "share": 75}, "added_cations_1e14_per_cm2": {"Mg": 1.81, "Sr": 5.44}, "method": "Learned potentials made this structure. NEP89 quenched the two films, and PET-MAD relaxed them, and then, with every mass set to 25 u, melted the middle of the stack at 5000 K, held it at 3200 K for 4.5 ps, cooled it to 1400 K in 9 ps and then to 100 K, and relaxed it. r²SCAN at 500 eV (PAW, Γ point, dipole correction) then relaxed it for up to 12 steps, towards 0.12 eV/Å. Atoms tagged 0 stayed where the potentials put them, and those tagged 2 moved as one body. The undoped stacks' and crystalline oxides' values were calculated beforehand in the DFT code, with the same PAW files. A threshold shift is the vacuum step of a blank, which is the same stack with a layer of HfO₂, less this stack's.", "check_against_measurements": "This method missed its check: for six elements, differences between mean shifts were 0.32 V off, where 0.25 was allowed and predicting no change gives 0.44. That supports a large change's direction, and not its size. The other quantities are unchecked. Measured with Sr alone, in other stacks: the most negative of five caps of unknown dose (Kirsch et al., Applied Physics Letters, 2008), whose shifts were 0.25 to 0.6 V in size (Sivasubramani et al., VLSI Symposium 2007).", "limits": "There is no silicon channel, gate metal or fixed charge, and the layer was put at the interface by hand. The potentials have no explicit long-range electrostatics. PET-MAD's energies favour large dipoles more than r²SCAN's do, so it probably exaggerates differences between layers. The slab's free faces can set its gap. The melt's height is fixed by an assumed volume for each oxide, which the added thickness mostly repeats.", "note": "This is one small glass. Its step scatters from glass to glass by 0.6 to 1.2 V, depending on the layer, so only the mean of many is a prediction. A state's shares are as the DFT code divides it among the atoms, and another division would give other shares.", "zero_of_the_shifts": "The blank only adds HfO₂ to HfO₂, which should shift nothing, yet its vacuum step lies 0.26 ± 0.05 V from that of the stack with no layer, for an unknown cause. So the zero of these shifts is unsure by about that much, and those from the blank were mostly more negative than the measured ones.", "threshold_shift_of_all_cells_V": {"mean": -1.016, "standard_error": 0.078, "cells": 127, "mean_from_the_stack_with_no_layer": -0.744}, "r2SCAN": {"vacuum_step_hafnia_less_silica_eV": -0.252, "slab_gap_eV": 3.669, "highest_filled_state_shares": {"Si": 0.03, "O": 0.95, "Hf": 0.0, "Mg": 0.0, "Sr": 0.01}, "lowest_empty_state_shares": {"Si": 0.2, "O": 0.62, "Hf": 0.08, "Mg": 0.01, "Sr": 0.08}, "threshold_shift_V": -1.288, "largest_force_left_eV_per_angstrom": 0.102, "dopants": {"Mg": {"effective_coordination_number": 4.2, "oxygen_bond_angstrom": 2.031, "share_of_its_oxygens_on_Si": 0.33, "share_of_its_oxygens_on_Hf": 0.78}, "Sr": {"effective_coordination_number": 5.66, "oxygen_bond_angstrom": 2.556, "share_of_its_oxygens_on_Si": 0.86, "share_of_its_oxygens_on_Hf": 0.29}}, "Si_O_Si_bridges": 40, "oxygens_on_one_Si": 17, "O_O_bonds": 0}, "structure_from_the_learned_potentials": {"cell_angstrom": [10.5, 10.5, 29.0], "elements": "Si O Si O O O O Si Si Si O Si Si O O O O O Si O O O Si Si O O Si O O Si Si O Si O O O O O Si O O Si O O O O O Si Si O O O O Si Si O O O O O O Si Si O O O O Si O Si O O O Hf Hf O Hf Hf O Hf Hf O O O O O O O O O Hf Hf Hf O O O O O O O Hf Hf Hf Hf O O O O Hf O O O Hf O O Hf O O O O O Hf O O O O O Hf O O O O Hf O Hf Hf Hf Hf O O O O O Hf Mg Sr Sr O O O Sr O O Mg O O Sr Sr O Sr", "tags": "1111100100001101100111010101011000010011100001010010110000011100101110112221112112112111112221111212111212121111121222121121221211121111121112211111111111111111", "positions_angstrom": [[6.82, 6.742, 10.065], [1.735, 9.792, 12.308], [1.678, 4.592, 10.726], [4.967, 3.638, 12.156], [7.011, 0.148, 9.85], [4.228, 0.771, 6.162], [3.615, 0.023, 8.516], [9.456, 5.502, 9.697], [8.544, 1.323, 6.278], [1.654, 8.799, 6.782], [7.317, 7.693, 6.259], [6.32, 3.353, 6.314], [5.389, 6.528, 14.93], [8.428, 4.293, 9.1], [10.498, 6.438, 8.703], [4.037, 5.826, 15.672], [5.549, 5.739, 13.535], [3.289, 8.769, 6.613], [4.272, 9.977, 7.131], [6.821, 8.21, 10.802], [10.39, 4.101, 13.734], [6.766, 6.694, 15.736], [1.027, 1.058, 5.993], [6.794, 3.593, 9.126], [3.034, 5.487, 8.179], [6.92, 2.671, 10.376], [7.544, 6.204, 6.901], [8.535, 6.571, 10.448], [8.376, 9.32, 8.142], [6.231, 4.597, 12.468], [1.152, 3.179, 13.388], [3.107, 3.1, 7.288], [0.102, 6.146, 7.123], [7.594, 2.522, 5.729], [7.888, 10.376, 5.862], [7.548, 3.911, 12.967], [9.104, 5.886, 6.594], [1.35, 9.315, 8.324], [9.915, 5.475, 14.558], [9.605, 0.137, 10.214], [0.107, 5.044, 10.795], [2.081, 4.222, 7.823], [1.308, 1.248, 7.598], [0.946, 4.78, 6.816], [2.177, 1.953, 5.215], [1.993, 3.896, 12.159], [8.712, 1.345, 7.922], [6.599, 9.786, 11.207], [7.343, 9.203, 6.862], [6.665, 4.953, 6.321], [0.66, 1.778, 12.585], [1.139, 9.95, 5.735], [5.052, 9.949, 11.634], [4.167, 5.586, 9.352], [8.544, 0.18, 9.046], [5.803, 9.532, 7.254], [6.145, 2.661, 7.792], [0.892, 7.412, 6.473], [7.179, 6.339, 8.48], [6.357, 5.657, 11.198], [1.665, 3.703, 9.338], [1.872, 0.852, 11.884], [2.012, 0.276, 8.71], [4.918, 3.121, 5.477], [3.027, 5.566, 10.625], [10.025, 1.533, 5.633], [1.949, 0.864, 10.232], [1.29, 8.993, 13.683], [5.264, 4.379, 9.23], [3.613, 2.255, 5.988], [5.005, 6.943, 9.586], [7.597, 10.113, 12.43], [2.062, 9.556, 21.936], [9.068, 7.884, 23.067], [0.329, 5.448, 21.458], [0.382, 6.282, 19.397], [9.07, 2.567, 20.832], [7.495, 5.533, 17.434], [9.077, 4.458, 21.964], [3.67, 5.321, 17.706], [5.648, 7.787, 19.32], [7.318, 6.639, 23.194], [4.086, 3.466, 17.243], [7.258, 0.959, 20.659], [5.566, 1.492, 22.641], [3.852, 8.705, 19.696], [7.366, 8.819, 19.713], [10.254, 9.26, 13.907], [9.172, 4.891, 15.896], [5.598, 9.556, 18.122], [3.809, 0.156, 22.474], [7.31, 0.156, 22.485], [5.565, 7.892, 23.06], [2.285, 7.019, 17.39], [3.843, 3.516, 20.408], [0.328, 1.612, 16.962], [2.031, 9.732, 18.259], [3.82, 9.078, 23.777], [0.297, 8.866, 19.77], [9.068, 1.488, 22.657], [0.276, 0.328, 18.66], [2.204, 2.376, 16.89], [3.857, 0.118, 18.699], [3.828, 5.451, 21.457], [3.508, 6.07, 19.543], [2.067, 1.492, 22.639], [7.438, 6.221, 19.454], [2.057, 6.985, 21.26], [2.518, 7.239, 15.332], [3.825, 0.926, 20.628], [9.008, 1.621, 18.971], [9.116, 9.685, 18.045], [2.084, 2.55, 20.838], [5.579, 4.465, 21.954], [9.16, 4.368, 18.254], [0.307, 0.154, 22.484], [5.559, 6.984, 21.254], [3.818, 6.637, 23.197], [7.364, 1.085, 16.835], [0.314, 9.074, 23.785], [1.748, 4.306, 17.472], [7.338, 0.215, 18.69], [7.308, 9.077, 23.785], [4.561, 7.905, 14.536], [2.078, 4.462, 21.955], [0.319, 6.633, 23.203], [7.306, 3.521, 20.436], [7.333, 5.448, 21.456], [0.342, 3.535, 20.453], [2.172, 1.768, 18.843], [9.238, 6.674, 13.796], [5.567, 9.557, 21.925], [5.632, 2.201, 16.69], [5.487, 6.311, 17.912], [0.091, 5.457, 17.497], [9.114, 7.867, 19.342], [5.58, 2.508, 20.814], [2.064, 7.888, 23.065], [0.794, 6.071, 15.411], [5.566, 1.593, 18.82], [0.374, 0.99, 20.63], [9.071, 6.981, 21.259], [9.062, 9.552, 21.939], [2.028, 7.864, 19.335], [3.966, 2.924, 13.594], [9.35, 8.443, 11.783], [8.636, 8.502, 15.499], [2.185, 9.254, 15.04], [9.106, 7.028, 17.466], [3.242, 1.397, 12.499], [4.215, 7.489, 11.95], [1.89, 7.477, 13.353], [3.742, 0.94, 16.778], [8.804, 2.635, 17.25], [5.211, 2.052, 14.787], [2.158, 2.913, 14.631], [8.522, 1.957, 12.054], [4.401, 10.385, 14.274], [6.877, 3.743, 16.977], [4.714, 1.75, 10.476]]}, "structure_after_r2SCAN": {"cell_angstrom": [10.5, 10.5, 29.0], "elements": "Si O Si O O O O Si Si Si O Si Si O O O O O Si O O O Si Si O O Si O O Si Si O Si O O O O O Si O O Si O O O O O Si Si O O O O Si Si O O O O O O Si Si O O O O Si O Si O O O Hf Hf O Hf Hf O Hf Hf O O O O O O O O O Hf Hf Hf O O O O O O O Hf Hf Hf Hf O O O O Hf O O O Hf O O Hf O O O O O Hf O O O O O Hf O O O O Hf O Hf Hf Hf Hf O O O O O Hf Mg Sr Sr O O O Sr O O Mg O O Sr Sr O Sr", "tags": "1111100100001101100111010101011000010011100001010010110000011100101110112221112112112111112221111212111212121111121222121121221211121111121112211111111111111111", "positions_angstrom": [[6.829, 6.726, 10.063], [1.685, 9.82, 12.24], [1.642, 4.611, 10.698], [4.878, 3.667, 12.036], [7.011, 0.106, 9.827], [4.228, 0.771, 6.162], [3.615, 0.023, 8.516], [9.432, 5.518, 9.683], [8.544, 1.323, 6.278], [1.654, 8.799, 6.782], [7.317, 7.693, 6.259], [6.32, 3.353, 6.314], [5.258, 6.539, 14.664], [8.411, 4.302, 9.091], [10.498, 6.438, 8.703], [3.93, 5.731, 15.349], [5.452, 5.891, 13.196], [3.289, 8.769, 6.613], [4.272, 9.977, 7.131], [6.748, 8.166, 10.853], [10.236, 4.072, 13.535], [6.637, 6.671, 15.465], [1.027, 1.058, 5.993], [6.779, 3.607, 9.153], [3.034, 5.487, 8.179], [6.908, 2.638, 10.373], [7.544, 6.204, 6.901], [8.56, 6.655, 10.383], [8.376, 9.32, 8.142], [6.164, 4.594, 12.36], [1.037, 3.185, 13.279], [3.107, 3.1, 7.288], [0.102, 6.146, 7.123], [7.594, 2.522, 5.729], [7.888, 10.376, 5.862], [7.389, 3.9, 13.054], [9.104, 5.886, 6.594], [1.35, 9.315, 8.324], [9.766, 5.485, 14.314], [9.608, 0.13, 10.207], [0.072, 5.038, 10.774], [2.081, 4.222, 7.823], [1.308, 1.248, 7.598], [0.946, 4.78, 6.816], [2.177, 1.953, 5.215], [1.956, 3.913, 12.127], [8.712, 1.345, 7.922], [6.541, 9.771, 11.179], [7.343, 9.203, 6.862], [6.665, 4.953, 6.321], [0.571, 1.79, 12.475], [1.139, 9.95, 5.735], [4.978, 9.979, 11.517], [4.15, 5.554, 9.366], [8.544, 0.18, 9.046], [5.803, 9.532, 7.254], [6.145, 2.661, 7.792], [0.892, 7.412, 6.473], [7.179, 6.339, 8.48], [6.558, 5.432, 10.999], [1.657, 3.701, 9.328], [1.8, 0.882, 11.824], [2.012, 0.276, 8.71], [4.918, 3.121, 5.477], [2.976, 5.593, 10.606], [10.025, 1.533, 5.633], [1.917, 0.897, 10.19], [1.16, 9.022, 13.592], [5.204, 4.327, 9.2], [3.613, 2.255, 5.988], [5.007, 6.892, 9.634], [7.495, 10.113, 12.428], [1.947, 9.412, 21.647], [8.953, 7.741, 22.777], [0.214, 5.304, 21.169], [0.274, 6.179, 19.115], [8.957, 2.432, 20.558], [7.384, 5.452, 17.123], [8.962, 4.314, 21.674], [3.557, 5.23, 17.421], [5.526, 7.65, 19.035], [7.203, 6.496, 22.905], [3.987, 3.38, 17.0], [7.142, 0.824, 20.379], [5.451, 1.348, 22.351], [3.742, 8.592, 19.421], [7.234, 8.7, 19.433], [10.145, 9.376, 13.817], [8.993, 4.917, 15.626], [5.476, 9.423, 17.82], [3.694, 0.013, 22.184], [7.195, 0.012, 22.196], [5.45, 7.749, 22.77], [2.189, 6.94, 17.125], [3.729, 3.384, 20.127], [0.216, 1.51, 16.697], [1.914, 9.622, 17.997], [3.705, 8.935, 23.487], [0.174, 8.764, 19.503], [8.953, 1.344, 22.367], [0.157, 0.214, 18.385], [2.086, 2.3, 16.676], [3.743, -0.008, 18.423], [3.714, 5.307, 21.167], [3.429, 5.96, 19.257], [1.952, 1.348, 22.349], [7.314, 6.1, 19.161], [1.942, 6.842, 20.97], [2.39, 7.164, 15.108], [3.714, 0.795, 20.345], [8.879, 1.498, 18.694], [8.994, 9.575, 17.767], [1.967, 2.421, 20.572], [5.464, 4.321, 21.664], [9.07, 4.248, 17.953], [0.192, 0.01, 22.194], [5.444, 6.841, 20.965], [3.703, 6.494, 22.908], [7.238, 0.936, 16.543], [0.199, 8.93, 23.496], [1.64, 4.229, 17.22], [7.212, 0.087, 18.42], [7.193, 8.934, 23.496], [4.397, 7.907, 14.35], [1.962, 4.318, 21.666], [0.204, 6.49, 22.914], [7.19, 3.387, 20.152], [7.218, 5.305, 21.167], [0.226, 3.408, 20.165], [2.052, 1.645, 18.592], [9.158, 6.721, 13.553], [5.452, 9.414, 21.635], [5.539, 2.125, 16.461], [5.373, 6.206, 17.598], [-0.034, 5.368, 17.229], [8.992, 7.757, 19.082], [5.466, 2.375, 20.544], [1.949, 7.744, 22.776], [0.675, 5.988, 15.163], [5.46, 1.464, 18.546], [0.248, 0.868, 20.35], [8.956, 6.838, 20.969], [8.947, 9.408, 21.65], [1.91, 7.764, 19.074], [3.857, 2.98, 13.477], [9.308, 8.498, 11.707], [8.468, 8.564, 15.33], [2.069, 9.193, 14.937], [8.992, 6.949, 17.209], [3.166, 1.427, 12.427], [3.967, 7.699, 11.783], [1.681, 7.505, 13.165], [3.633, 0.856, 16.513], [8.683, 2.507, 17.0], [5.125, 2.034, 14.563], [2.025, 2.904, 14.524], [8.418, 1.974, 12.146], [4.255, 10.388, 14.185], [6.799, 3.635, 16.733], [4.674, 1.765, 10.426]]}, "run_times": ["melt and quench of 2 cells with the learned potential PET-MAD, 64 runs (160 atoms): 2,063 to 6,401 s each on 4 vCPUs (AMD EPYC, Intel Xeon).", "r²SCAN relaxation, 127 runs (160 atoms): 87 to 799 s each on 16 vCPUs (AMD EPYC, Intel Xeon).", "HSE06 single point, 4 runs (160 atoms): 402 to 529 s each on 16 vCPUs (AMD EPYC)."]}